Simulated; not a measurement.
{"formula": "Fe3Sb(PO4)4", "space_group": "Pm", "property": "magnetic ground state among collinear orders", "method": {"name": "r²SCAN+U (U = 2.5 eV on Fe)", "program": "dft", "known_error": "On oxides and halides with a U in our tests, it told rightly whether a magnet has a net moment or is an antiferromagnet in 158 of 184, missed measured ordered moments by 0.3 μB on average, and gave an order to 10 of 11 that really have none. Its competing phases and elements may have used any of our builds. Put on one zero, their energies agreed within 0.13 meV per atom in nine of ten, but about one magnetic run in fifty ended in another state."}, "notes": ["The moments are spins alone, and a site's is that within a sphere whose radius is about 0.4 of its atom's shortest bond.", "A label such as Fe1 counts that element's sites, in the structure's order.", "The values with spin–orbit coupling rest on a further run, with no atom moved and the spins started along c. All the others leave it out."], "caution": "Some of these results are doubtful; see the notes after them.", "values": {"magnetic_order": "antiferromagnetic", "kind_of_order_is_decided_in_this_method": false, "net_moment_μB_per_formula_unit": 0.0, "site_moments_μB": {"Fe1": [3.95, -3.95], "Fe2": [3.43, -3.43], "Fe3": [3.98, -3.98], "O1": [0.03, -0.03], "O2": [0.1, -0.1], "O3": [0.04, -0.04], "O4": [0.07, -0.07], "O6": [0.07, -0.07], "O8": [0.09, -0.09]}, "with_spin_orbit": {"sizes_of_spin_moments_μB": {"Fe": {"from": 3.42, "to": 3.97}}}, "without_it_on_the_same_k_points": {"sizes_of_spin_moments_μB": {"Fe": {"from": 3.43, "to": 3.98}}}, "list_of_orders": [{"order": "the ground state's order (spins opposed in all of the Fe1–Fe3 pairs at 3.86 Å, all at 3.91 Å, half of the Fe1–Fe2 pairs at 5.32 Å and none at 5.69 Å)", "energy_meV_per_magnetic_atom": -36}, {"order": "spins opposed in all of the Fe1–Fe3 pairs at 3.86 Å, all at 3.91 Å, none of the Fe1–Fe2 pairs at 5.32 Å and none at 5.69 Å", "energy_meV_per_magnetic_atom": -34}, {"order": "spins opposed in half of the Fe1–Fe3 pairs at 3.86 Å, half at 3.91 Å, half of the Fe1–Fe2 pairs at 5.32 Å and all at 5.69 Å", "energy_meV_per_magnetic_atom": -33}, {"order": "parallel spins", "energy_meV_per_magnetic_atom": 0}]}, "structure": {"cell": {"a": 4.868, "b": 5.973, "c": 9.956, "beta": 91.58}, "sites": [["Fe", "1a", 0, 0, 0], ["Fe", "1a", 0.391, 0, 0.5054], ["Fe", "1b", 0.5063, 0.5, 0.9547], ["Sb", "1b", 0.8834, 0.5, 0.4444], ["P", "1a", 0.5446, 0, 0.8254], ["P", "1a", 0.8392, 0, 0.3123], ["P", "1b", 0.0679, 0.5, 0.1276], ["P", "1b", 0.3242, 0.5, 0.6387], ["O", "1a", 0.1406, 0, 0.3468], ["O", "1a", 0.2385, 0, 0.8513], ["O", "1a", 0.5991, 0, 0.6774], ["O", "1a", 0.7892, 0, 0.1614], ["O", "1b", 0.1494, 0.5, 0.2775], ["O", "1b", 0.2901, 0.5, 0.7889], ["O", "1b", 0.6308, 0.5, 0.609], ["O", "1b", 0.7574, 0.5, 0.1088], ["O", "2c", 0.204, 0.2987, 0.0548], ["O", "2c", 0.1702, 0.3011, 0.5668], ["O", "2c", 0.6927, 0.2014, 0.8999], ["O", "2c", 0.6844, 0.199, 0.3817]], "relaxed_in": "r²SCAN+U (U = 2.5 eV on Fe)", "starting_structure": "a calculated one from the Materials Project"}, "ground_state": {"method": "r²SCAN+U", "program": "dft", "energy_above_hull_meV_per_atom": 76}, "notes_on_the_results": {"notes": ["By their coarse meshes of k-points, the list's energies can be several meV off.", "The magnetic order is undecided, since the lowest states are too close to rank with confidence. One of them has a net moment of 4.2 μB per formula unit, and the values are for another. Spins are opposed in all of the Fe1–Fe3 pairs at 3.85 Å and in all at 3.91 Å.", "This is the lowest state found from 25 collinear starts. The list's distances and energies, per Fe, are from rougher runs with fewer k-points, on the structure relaxed from parallel spins. With the two compared states relaxed and with the full k-points, this state lies 36 meV per Fe below parallel spins. The list leaves out further states, from −33 up.", "The electrons with a U may settle in several states, and this is the lowest that a search found in this cell.", "The ground state's Fermi level lies about 0.7 eV above a gap of about 0.9 eV, with 4 electrons between them for every 48 atoms.", "The crystal comes out as a metal with its U, which suits insulators: a U favours moments, and an order of charges or orbitals that would open a gap can be missed."]}}